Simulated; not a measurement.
{"formula": "MnCo", "space_group": "Pm-3m", "property": "orbital make-up of the electronic states", "method": {"name": "r²SCAN, with Löwdin's projections of the states", "program": "our DFT code", "known_error": "In our tests on 61 crystals, our DFT code and VASP agreed within 0.05 eV on a centre and 1 point on a share nine times in ten, but another choice of orbitals often changes a share by 10 to 60% of itself, and typically moves a centre by 0.1 eV, or by 0.3 for an early metal's d and 0.7 for a metal's p."}, "notes": ["Our DFT code projects the states on free atoms' orbitals, made orthogonal by Löwdin's method, and our own script averages over energy, so counts and shares are approximate.", "A shell's centre is the mean energy of the middle 80% of its filled states, over all its element's atoms, and its marks are the means around their 10% and 90% points. Its count includes its share of the bonds, so a formally empty shell has one too.", "Energies are from the Fermi level, and states are counted down to −12 eV. A shell may have gaps between its marks, so its centre is a mean and needn't be a level. Weight in a distant band can pull a mark far out, and the centre too.", "Densities of states are of both spins, and are converged to about 5%, except beside narrow peaks and in dips. Those at the Fermi level are averaged over about 0.1 eV, so beside a steep edge they take in its tail.", "The rest of the states lies in shells that aren't named, such as most elements' outer s, or in no orbital, as between the atoms. Most metals' empty p shells aren't projected on, so their neighbours' counts and shares take in part of that weight.", "The remaining notes are on the crystal's structure and ground state.", "r²SCAN puts the magnetic metals Cr, Fe and Co too low in energy beside many of their compounds, so one that has been made can seem unstable, most of all where that element is among its competing phases.", "r²SCAN can give a metal moments that are too large, or that the real one lacks, and can choose the wrong order.", "r²SCAN's large moments on Mn made several metals' volumes over 5% too large in our tests."], "caution": "The crystal's structure or ground state is in some doubt; see the notes after the results.", "values": {"filled_shells": {"Mn 3d": {"electrons_per_atom": 5.8, "centre_eV": -2.13, "lower_mark_eV": -4.2, "upper_mark_eV": -0.7}, "Co 3d": {"electrons_per_atom": 7.9, "centre_eV": -1.86, "lower_mark_eV": -3.8, "upper_mark_eV": -0.7}}, "states_at_the_fermi_level_per_eV_per_atom": 0.74, "mean_states_per_eV_per_atom_in_ranges_from_the_fermi_level": {"−1.5 to 0 eV": 2.15, "−0.3 to 0 eV": 0.78, "0 to 0.3 eV": 0.72, "0 to 1.5 eV": 0.32}, "shares_at_the_fermi_level_percent": {"Co 3d": 45, "Mn 3d": 43, "the rest": 12}, "states_at_the_fermi_level_per_eV_per_atom_of_its_element": {"Mn 3d": 0.63, "Co 3d": 0.67}}, "structure": {"cell": {"a": 2.841}, "sites": [["Mn", "1a", 0, 0, 0], ["Co", "1b", 0.5, 0.5, 0.5]], "relaxed_in": "r²SCAN", "starting_structure": "a calculated one from the Alexandria database"}, "ground_state": {"method": "r²SCAN", "program": "our DFT code", "energy_above_hull_meV_per_atom": 71, "magnetic_order": "ferromagnetic"}, "notes_on_the_results": {"notes": ["Within 1.5 eV of the Fermi level the density of states, per eV and atom and averaged over about 0.1 eV, is highest (3.74) at −0.95 eV. It stays above half of that from −1.63 to −0.73 eV, which reaches beyond those 1.5 eV. Within 1.5 eV of the Fermi level it is lowest (0.15) at +0.65 eV.", "The remaining notes are on the crystal's structure and ground state.", "The crystal's relaxation moved far from the starting structure.", "The crystal's relaxation began in space group Pmmn with 4 atoms in the primitive cell, and ended within 0.03 Å of the higher symmetry of space group Pm-3m."]}, "run_times": {"this_property": ["Our DFT code, r²SCAN single point with density of states (4 atoms, 972 k-points, 5,888-point k-mesh for the density of states, spin-polarised): 2.1 min on 4 vCPUs (Intel Xeon)."]}}